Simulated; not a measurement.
{"formula": "Rb2Tl2CdBr6", "space_group": "C2/m", "property": "refractive index and optical absorption", "method": {"name": "r²SCAN+rVV10 by independent particles, moved to HSE06's gap, without excitons, local fields, phonons or spin–orbit coupling", "program": "dft", "known_error": "In our tests on 54 crystals with direct gaps over 1.2 eV, it missed the refractive index measured below the gap by 3% on average, while Abbe numbers were about a quarter too high, and absorption near the edge was often only half the measured."}, "notes": ["If p, d or f levels of Tl form a band edge, spin–orbit coupling mixes them, which can brighten a weak or forbidden transition, though not one that parity forbids, and can shrink the spread between polarisations.", "The onsets share the error of HSE06's gap. In our tests on 150 semiconductors to which it gave 1 to 4 eV, HSE06 missed the measured gap by 0.3 eV on average, and was up to about 1 eV too narrow in ionic ones.", "In our tests on five halides of Tl or Pb, HSE06's gap with the coupling was 0.4 to 1.0 eV narrower than the measured one.", "Coordinates of k are in the reciprocal axes of the conventional cell.", "The remaining notes are on the crystal's structure and ground state.", "Without spin–orbit coupling, the gap in r²SCAN+rVV10 of a halide of Tl or Pb is typically about 10% too narrow.", "With spin–orbit coupling a gap in r²SCAN+rVV10 is usually too narrow, so it needn't be nearer the real one than the gap without."], "caution": "Some of these results are doubtful; see the notes after them.", "values": {"refractive_index_at_long_wavelengths": 1.89, "electronic_permittivity": 3.59, "refractive_index_at_589_nm": 1.96, "refractive_index_at_589_nm_by_polarisation": {"at 8° from a": 1.94, "nearly perpendicular to the ab plane": 1.96, "along b": 1.97}, "birefringence_at_long_wavelengths": 0.022, "birefringence_at_589_nm": 0.03, "abbe_number": 19, "onset_of_direct_absorption_at_1_per_μm_eV": 4.06, "onset_above_band_gap_eV": 0.29, "onset_of_direct_absorption_at_10_per_μm_eV": 4.32, "direct_absorption_at_589_nm_per_μm": 0, "efficiency_of_an_ideal_solar_cell_0.5_μm_thick_by_direct_absorption_percent": 0.0}, "structure": {"cell": {"a": 8.452, "b": 13.449, "c": 7.582, "beta": 110.38}, "sites": [["Rb", "4g", 0, 0.3431, 0], ["Tl", "4h", 0, 0.1848, 0.5], ["Cd", "2a", 0, 0, 0], ["Br", "4i", 0.1867, 0, 0.7584], ["Br", "8j", 0.2175, 0.1443, 0.2269]], "relaxed_in": "r²SCAN+rVV10", "starting_structure": "a calculated one from the Alexandria database"}, "ground_state": {"method": "r²SCAN+rVV10", "program": "dft", "energy_above_hull_meV_per_atom": 62, "magnetic_order": "none"}, "notes_on_the_results": {"notes": ["Every transition is moved up by 0.51 eV, which makes the least direct gap 3.78 eV, as in HSE06. That is also its band gap, to within 0.02 eV.", "The transition across r²SCAN+rVV10's least direct gap, at a point near k = (0.57, 0, −0.02), is weak: its Kane energy 2|p|²/m is 0.02 eV, as a mean over polarisations. The first transition at that point whose mean Kane energy is 1 eV or more lies 1.03 eV higher.", "Some polarisation reaches 1 per μm at 4.01 eV, and at 4.28 eV all of them do, a spread of 0.27 eV. The first polarisation lies along b and the last at 25° from a, 90° apart.", "Up to 11 eV, the mean ε₂, smoothed by 0.1 eV, has peaks of 5.8 at 6.2 eV and 3.5 at 9.4 eV.", "Spin–orbit coupling, which is left out, narrows the least direct gap by 0.16 eV, and may move the onsets by as much."]}, "run_times": {"this_property": ["HSE06 single point with band energies (11 atoms, 18 k-points, bands at 7 k-points): 28 s on 16 vCPUs (Intel Xeon).", "r²SCAN+rVV10 single point with independent-particle optics (11 atoms, 48 k-points, 122 bands, k·p interpolation between the k-points): 96 s on 4 vCPUs (Intel Xeon).", "r²SCAN+rVV10 single point with independent-particle optics (11 atoms, 48 k-points, 1 k-point for the optics, 28 empty bands): 54 s on 4 vCPUs (Intel Xeon).", "Together these used 17 vCPU-minutes."]}}